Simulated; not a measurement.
{"formula": "K2(HF)4(HF2)F", "space_group": "P2_1/c", "property": "relaxed structure and formation energy", "method": {"name": "r²SCAN", "program": "dft", "known_error": "On oxides and halides in our tests, it missed measured formation enthalpies by 0.07 eV per atom and volumes by 1% on average. Its competing phases and elements may have used any of our builds. Put on one zero, their energies agreed within 0.13 meV per atom in nine of ten, but about one magnetic run in fifty ended in another state."}, "notes": ["The hull is built from a list of measured and predicted phases of these elements, in the same method. Most of those were relaxed by a learned potential and then loosely by DFT, which in a few left the potential's cell as it was.", "The formation energy leaves out zero-point energy, which matters with so much hydrogen.", "A label such as K1 counts that element's sites, in the structure's order.", "The formation energy is relative to bcc K, H₂ molecules and F₂ molecules.", "Our list of phases has no other structure of this formula, so none was compared.", "The gap of a halide in r²SCAN is typically 25 to 35% too narrow, by our tests."], "structure": {"cell": {"a": 9.928, "b": 8.264, "c": 8.253, "beta": 101.79}, "sites": [["K", "4e", -0.0029, 0.2493, -0.001], ["K", "4e", 0.4625, 0.734, 0.3653], ["H", "4e", 0.1514, 0.4949, 0.7892], ["H", "4e", 0.1588, 0.5295, 0.2887], ["H", "4e", 0.2879, 0.5174, 0.0246], ["H", "4e", 0.2691, 0.1991, 0.8171], ["H", "4e", 0.2848, 0.5212, 0.62], ["F", "4e", 0.1501, 0.0049, 0.4247], ["F", "4e", 0.1435, 0.1266, 0.7844], ["F", "4e", 0.1506, 0.0048, 0.1492], ["F", "4e", 0.1674, 0.6531, 0.2913], ["F", "4e", 0.3605, 0.2538, 0.8416], ["F", "4e", 0.378, 0.5469, 0.6056], ["F", "4e", 0.3798, 0.5422, 0.0858]], "relaxed_in": "r²SCAN", "before_relaxation": {"source": "a measured one from the Crystallography Open Database", "space_group": "P2_1/c", "cell": {"a": 10.031, "b": 8.384, "c": 8.315, "beta": 101.63}, "sites": [["K", "4e", 0.0005, 0.2493, 0.0002], ["K", "4e", 0.4613, 0.7262, 0.3629], ["H", "4e", 0.14, 0.501, 0.791], ["H", "4e", 0.155, 0.534, 0.285], ["H", "4e", 0.29, 0.526, 0.04], ["H", "4e", 0.303, 0.197, 0.821], ["H", "4e", 0.308, 0.525, 0.613], ["F", "4e", 0.1471, 0.0025, 0.4224], ["F", "4e", 0.147, 0.1288, 0.785], ["F", "4e", 0.1489, 0.0019, 0.1486], ["F", "4e", 0.1622, 0.6477, 0.2893], ["F", "4e", 0.3645, 0.2456, 0.8445], ["F", "4e", 0.3756, 0.5501, 0.6093], ["F", "4e", 0.3767, 0.5481, 0.0782]]}}, "values": {"formation_energy_eV_per_atom": -2.137, "energy_above_hull_meV_per_atom": 0, "cohesive_energy_eV_per_atom": 3.53, "band_gap_eV": 8.18, "gap_is_direct": true, "least_direct_gap_eV": 8.18, "density_g_per_cm3": 2.17, "volume_Å3_per_atom": 11.84, "magnetic_order": "none", "dimensions_of_bonding": 3, "is_polar": false, "nearest_neighbours_Å": {"H–F": 0.97, "K–F": 2.68}, "neighbours": {"K1": "8 F at 2.68 to 2.73 Å [KF₈ square antiprism]", "K2": "9 F at 2.69 to 2.97 Å", "H1": "2 F at 1.12 and 1.15 Å (179° apart)", "H2": "2 F at 1.03 and 1.30 Å (178° apart)", "H3, H4 and H5": "1 F at 0.97 to 1.00 Å, facing 1 F at 1.36 to 1.46 Å (F–H···F 175 to 179°)", "F1 and F3": "1 H at 1.12 to 1.15 Å and 2 K at 2.68 to 2.71 Å (K–F–K 100°)", "F2": "1 H at 1.30 Å and 2 K at 2.70 and 2.71 Å (K–F–K 99°)", "F4, F6 and F7": "1 H at 0.97 to 1.03 Å and 3 K at 2.73 to 2.97 Å", "F5": "1 H at 1.00 Å and 2 K at 2.69 Å (K–F–K 100°)"}, "lowest_mixture_of_other_formulas": [{"formula": "KH3F4", "space_group": "R-3c", "share_of_atoms": 0.571, "formation_energy_eV_per_atom": -2.083, "structure_is_from": "the Materials Project"}, {"formula": "KH2F3", "space_group": "P2_12_12_1", "share_of_atoms": 0.429, "formation_energy_eV_per_atom": -2.202, "structure_is_by_analogy": true}], "energy_above_that_mixture_meV_per_atom": -2}, "measured": ["Measured at an unlisted temperature: a = 10.031 Å, b = 8.384 Å, c = 8.315 Å and β = 101.63° (Mootz and Boenigk, Journal of the American Chemical Society 108, 6634, 1986; COD 4124450). The relaxed volume is 3.2% smaller. In the measured cell, the relaxed fractional coordinates put every atom but H within 0.09 Å of its measured place, and every H within 0.34 Å. A measured place of H is often rough, above all where it was found with X-rays, which hardly see H and put it too near the atom that it is bonded to.", "Measured: volume 12.23 Å³/atom (diffraction)."], "notes_on_the_results": {"notes": ["DFT reaches this structure both by itself and after a learned potential has taken the relaxation's first steps. No distortion of lower symmetry was looked for, except any that an order of spins or orbitals brings, so the crystal may be unstable against one.", "The relaxed crystal is itself among the listed phases, one from the Materials Project, and the Materials Project or the COD lists a sample in its space group.", "No moments survive from a start with parallel spins.", "The band gap is direct, at Γ. The valence bands are as high at the zone-boundary point k = (0.5, 0, 0), to within 0.01 eV. Here k is in the reciprocal axes of the conventional cell."]}, "run_times": {"relaxation_and_ground_state": ["The learned potential PET-MAD, first guess at the structure, which DFT may not use (56 atoms): 25 s on 4 vCPUs (AMD EPYC).", "r²SCAN single point, 3 runs (56 atoms): from 15 s (18 k-points, spin-polarised) to 21 s (60 k-points) on 16 vCPUs (AMD EPYC), summing to 52 s.", "r²SCAN relaxation, 2 runs (56 atoms): 14 s (12 k-points, 7 steps) and 16 s (18 k-points, 5 steps) on 16 vCPUs (AMD EPYC).", "r²SCAN single point with band energies, 2 runs (56 atoms, 18 k-points): 15 s (bands at 25 k-points) and 31 s (bands at 47 k-points) on 16 vCPUs.", "Together these used 36 vCPU-minutes."]}}